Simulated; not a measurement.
{"formula": "CaFe2SnO6", "space_group": "R3", "property": "refractive index and optical absorption", "method": {"name": "r²SCAN+U by independent particles, moved to HSE06's gap, without excitons, local fields, phonons or spin–orbit coupling", "program": "dft", "known_error": "We have no test on magnets, and in our tests on 54 other crystals with direct gaps over 1.2 eV, it missed the refractive index measured below the gap by 3% on average."}, "notes": ["In a magnet one shift for all transitions is crude, and those within an ion's own shell, which colour many such crystals, are missing.", "The onsets share the error of HSE06's gap. In our tests on 44 magnetic insulators of 3d metals, HSE06 missed the measured gap, mostly an edge of absorption, by 0.7 eV on average, and was usually too wide.", "Coordinates of k are in the reciprocal axes of the conventional cell.", "The remaining notes are on the crystal's structure and ground state.", "In our tests on oxides, the gap in r²SCAN with a U missed measured ones by 0.5 eV on average, and was about as often too wide as too narrow.", "r²SCAN+U can choose the wrong magnetic order, or give one to a crystal that really has none."], "structure": {"cell": {"a": 5.319, "c": 14.091}, "sites": [["Ca", "3a", 0, 0, 0], ["Fe", "3a", 0, 0, 0.2222], ["Fe", "3a", 0, 0, 0.7252], ["Sn", "3a", 0, 0, 0.5162], ["O", "9b", 0.0268, 0.3425, 0.7918], ["O", "9b", 0.0843, 0.7288, 0.2868]], "relaxed_in": "r²SCAN+U (U = 2.5 eV on Fe)", "starting_structure": "a calculated one from the Alexandria database"}, "values": {"refractive_index_at_long_wavelengths": 2.12, "electronic_permittivity": 4.48, "refractive_index_at_589_nm": 2.2, "refractive_index_at_589_nm_by_polarisation": {"across c": 2.22, "along c": 2.16}, "birefringence_at_long_wavelengths": 0.057, "birefringence_at_589_nm": 0.063, "abbe_number": 17, "onset_of_direct_absorption_at_1_per_μm_eV": 3.73, "onset_above_band_gap_eV": 0.16, "onset_of_direct_absorption_at_10_per_μm_eV": 3.86, "direct_absorption_at_589_nm_per_μm": 0, "efficiency_of_an_ideal_solar_cell_0.5_μm_thick_by_direct_absorption_percent": 0.4}, "ground_state": {"method": "r²SCAN+U", "program": "dft", "energy_above_hull_meV_per_atom": 44, "magnetic_order": "ferrimagnetic"}, "notes_on_the_results": {"notes": ["Every transition is moved up by 0.99 eV, which makes the least direct gap 3.73 eV, as in HSE06. The band gap in HSE06 is 3.57 eV, and without a phonon or the flip of a spin nothing is absorbed between the two.", "The transition across r²SCAN+U's least direct gap, at the zone-boundary point k = (0.5, 0, 0.5), is weak: its Kane energy 2|p|²/m is 0.13 eV, as a mean over polarisations (0.15 across c and 0.10 along c). The first transition at that point whose mean Kane energy is 1 eV or more lies 1.34 eV higher.", "Up to 11 eV, the mean ε₂, smoothed by 0.1 eV, has peaks of 5.3 at 4.8 eV and 5.3 at 5.6 eV.", "The remaining notes are on the crystal's structure and ground state.", "The crystal's relaxation began in space group P1 with 10 atoms in the primitive cell, and ended within 0.03 Å of the higher symmetry of space group R3.", "Its opposed Fe moments are equal, as in an antiferromagnet, and it counts as ferrimagnetic only because no symmetry relates their sites."]}, "run_times": {"this_property": ["HSE06 single point with band energies (10 atoms, 4×4×4 k-mesh, bands at 2 k-points, spin-polarised): 34 s on 16 vCPUs (AMD EPYC).", "r²SCAN+U single point with independent-particle optics (10 atoms, 7×7×7 k-mesh, 89 bands, k·p interpolation between the k-points, spin-polarised): 1.8 min on 4 vCPUs (AMD EPYC).", "r²SCAN+U single point with independent-particle optics (10 atoms, 7×7×7 k-mesh, 1 k-point for the optics, 31 empty bands, spin-polarised): 75 s on 4 vCPUs (AMD EPYC).", "Together these used 21 vCPU-minutes."]}}